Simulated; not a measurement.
{"formula": "K4AmNb5O15", "space_group": "C2/m", "property": "magnetic ground state among collinear orders", "method": {"name": "r²SCAN", "program": "dft", "known_error": "On compounds of Ce, Yb and the actinides in our tests, it told rightly whether a magnet has a net moment or is an antiferromagnet in 29 of 41, and gave moments to 30 of 43 that have no magnetic order."}, "notes": ["The moments are spins alone, and a site's is that within a sphere whose radius is about 0.4 of its atom's shortest bond.", "The values with spin–orbit coupling rest on a further run, with no atom moved and the spins started along c. All the others leave it out.", "The polarisation is averaged over about 0.1 eV.", "Nearly all the compounds of Am from which the hull is built are copies of like elements' compounds, so a missing competing phase is likelier than usual.", "A partly filled 5f shell has several states in r²SCAN, and a calculation can end in one that is up to 0.1 eV per atom above the lowest, with another gap and another ranking of the magnetic orders. In our tests against measurement, r²SCAN bound trivalent americium too weakly, by about 0.8 eV for each Am atom, and tetravalent by 0.4. So it can make americium divalent where it really isn't.", "The moments on americium are the spins alone, without the orbital moment. In trivalent americium, the usual kind, the orbital moment cancels the spin, so americium may really have no moment.", "Without a U, r²SCAN can turn an insulating oxide or halide with moments into a metal.", "r²SCAN can give a metal moments that are too large, or that the real one lacks, and can choose the wrong order."], "caution": "Some of these results are doubtful; see the notes after them.", "structure": {"cell": {"a": 16.983, "b": 5.664, "c": 6.935, "beta": 105.76}, "sites": [["K", "4i", 0.2008, 0, 0.7998], ["K", "4i", 0.3998, 0, 0.5967], ["Am", "2a", 0, 0, 0], ["Nb", "2c", 0, 0, 0.5], ["Nb", "4i", 0.2009, 0, 0.3028], ["Nb", "4i", 0.3988, 0, 0.0989], ["O", "2b", 0, 0.5, 0], ["O", "4f", 0.25, 0.25, 0.5], ["O", "4i", 0.0984, 0, 0.3949], ["O", "4i", 0.2994, 0, 0.197], ["O", "8j", 0.0486, 0.2455, 0.7062], ["O", "8j", 0.1459, 0.2452, 0.099]], "relaxed_in": "r²SCAN", "starting_structure": "a guess, made by putting other elements into another crystal's structure, with its cell estimated from like compounds, by learned potentials and a fit to DFT's volumes"}, "values": {"magnetic_order": "ferromagnetic", "kind_of_order_is_decided_in_this_method": false, "net_moment_μB_per_formula_unit": 6.63, "magnetisation_T": 0.24, "site_moments_μB": {"Am": 6.25}, "spin_polarisation_at_fermi_level_percent": 14, "with_spin_orbit": {"sizes_of_spin_moments_μB": {"Am": 6.01}, "net_spin_moment_μB_per_formula_unit": 6.38}, "without_it_on_the_same_k_points": {"sizes_of_spin_moments_μB": {"Am": 6.25}, "net_spin_moment_μB_per_formula_unit": 6.54}, "list_of_orders": [{"order": "parallel spins", "energy_meV_per_magnetic_atom": 0}, {"order": "spins opposed in none of the Am–Am pairs at 5.66 Å, all at 6.93 Å and none at 8.95 Å", "energy_meV_per_magnetic_atom": 0.2}, {"order": "spins opposed in all of the Am–Am pairs at 5.66 Å, none at 6.93 Å and half at 8.95 Å", "energy_meV_per_magnetic_atom": 2.7}, {"order": "spins opposed in none of the Am–Am pairs at 5.66 Å, none at 6.93 Å and all at 8.95 Å", "energy_meV_per_magnetic_atom": 4.4}]}, "ground_state": {"method": "r²SCAN", "program": "dft", "energy_above_hull_meV_per_atom": 0}, "notes_on_the_results": {"notes": ["By their coarse meshes of k-points, the list's energies can be several meV off.", "The magnetic order is undecided, since the lowest states are too close to rank with confidence. One of them has opposed spins and no net moment, and the values are for another. The pairs that O bridges at over 140° are Am–O–Am at 5.66 Å (180°).", "This is the lowest state found from 14 collinear starts. The list's distances and energies, per Am, are from rougher runs with fewer k-points, on the structure relaxed from parallel spins. With the full k-points, and relaxed only where that promised a gain, the best other state lies 3.2 meV per Am higher. The list leaves out further states, from +4.4 up.", "r²SCAN puts the filled 5f levels of americium too high and the empty ones too low, which can close a gap, and then makes its magnetic order and spin polarisation unreliable.", "Spin–orbit coupling takes the ground state's density of states at the Fermi level from 0.18 to 0.26 per eV per atom."]}}